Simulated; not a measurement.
{"formula": "Sr2Pd4Al3", "space_group": "Cmce", "property": "electric field gradients and quadrupole couplings", "method": {"name": "r²SCAN", "program": "our DFT code", "known_error": "In our tests on 74 crystals, 83 quadrupole couplings of various elements lay typically 10% from the measured ones, and within 25% four times in five, though small ones can be far off."}, "notes": ["The gradients are for atoms at rest. Vzz is the tensor's principal value of largest size. A coupling is the size of eQVzz/h, for the isotope's tabulated quadrupole moment Q (Stone, IAEA, INDC(NDS)-0833, 2021). A site's number counts its element's sites in the structure's order."], "caution": "Some of these results are doubtful; see the notes after them.", "structure": {"cell": {"a": 5.78, "b": 15.9, "c": 7.592}, "sites": [["Sr", "8f", 0, 0.1066, 0.4113], ["Pd", "8e", 0.25, 0.4342, 0.25], ["Pd", "8f", 0, 0.1867, 0.0159], ["Al", "4a", 0, 0, 0], ["Al", "8e", 0.25, 0.2735, 0.25]], "relaxed_in": "r²SCAN", "starting_structure": "a calculated one from the Alexandria database"}, "values": {"sites": {"Sr": {"Vzz_1e21_V_per_m2": 1.78, "asymmetry": 0.14, "isotope": "87Sr", "quadrupole_coupling_size_MHz": 13.1, "highest_NQR_line_MHz": 2.18}, "Pd1": {"Vzz_1e21_V_per_m2": 9.11, "asymmetry": 0.63, "isotope": "105Pd", "quadrupole_coupling_size_MHz": 145, "highest_NQR_line_MHz": 40.9}, "Pd2": {"Vzz_1e21_V_per_m2": -4.32, "asymmetry": 0.75, "isotope": "105Pd", "quadrupole_coupling_size_MHz": 69.0, "highest_NQR_line_MHz": 19.0}, "Al1": {"Vzz_1e21_V_per_m2": 2.43, "asymmetry": 0.92, "Vzz_axis": "at 87° to its shortest bond (to Pd)", "isotope": "27Al", "quadrupole_coupling_size_MHz": 8.6, "highest_NQR_line_MHz": 2.3}, "Al2": {"Vzz_1e21_V_per_m2": 1.03, "asymmetry": 0.68, "Vzz_axis": "at 90° to its shortest bond (to Pd)", "isotope": "27Al", "quadrupole_coupling_size_MHz": 3.64, "highest_NQR_line_MHz": 1.02}}}, "ground_state": {"method": "r²SCAN", "program": "our DFT code", "energy_above_hull_meV_per_atom": 62, "magnetic_order": "none"}, "notes_on_the_results": {"notes": ["By Löwdin's projections, Al1's p orbital along the axis of Vzz holds 0.68 electrons, and the two across it 0.78 each on average; Al2's p orbital along the axis of Vzz holds 0.67 electrons, and the two across it 0.74 each on average. These counts move charge from anions to cations, so they compare only between sites with like neighbours, and to about 0.03 electron. In our tests an imbalance of under 0.2 electron followed the gradient poorly.", "The gradient at Pd1 and Pd2 is what is left of large parts that cancel. In our repeats of gradients over 0.3 × 10²¹ V/m² that passed our other checks, our DFT code's and VASP's sizes differed by over a quarter at 3 of 36 sites of Pd and 12 of 55 of Pt.", "At Sr, Pd1 and Pd2, a coarser mesh of k-points may change the gradient by up to a quarter, or by 0.04 × 10²¹ V/m² where it is small.", "Where the asymmetry is near 1, Vzz's sign and axis say little."]}, "run_times": {"this_property": ["Our DFT code, r²SCAN single point with electric field gradients, 2 runs (18 atoms): 26 s (320 k-points) and 30 s (576 k-points) on 16 vCPUs (Intel Xeon).", "Our DFT code, r²SCAN single point (18 atoms, 320 k-points): 40 s on 16 vCPUs (Intel Xeon).", "Together these used 26 vCPU-minutes."]}}